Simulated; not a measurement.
{"material": "amorphous Hf₀.₉Y₀.₁O₁.₉₅ on monolayer WS₂", "family": "amorphous insulators on monolayer channels", "design": {"channel": "WS2", "host": "Hf", "guest": "Y", "share": 0.1, "nitrogen": 0}, "what": "one cell of amorphous Hf₀.₉Y₀.₁O₁.₉₅", "formula": "Hf32Y4O70", "method": "Quenched from the melt with the learned potential PET-MAD, which also gave the vibrations, and relaxed with its cell in r²SCAN (our DFT code). The gap with vibrations is from one snapshot, so its difference from the gap at rest is noisy. A gap is at Γ. It passes over one filled level for every 20 anions, and up to as many empty ones that are spread over fewer than ten atoms. The optical permittivity is from r²SCAN in VASP.", "check_against_measurements": {"summary": "This method failed its check, against 20 barriers for holes by photoemission on MoS₂ and WS₂ of one or more layers. A change of insulator was 1.31 eV off (root mean square), where 0.5 was allowed and predicting no change gives 1.28. The values were 1.0 eV off, and the worst, one each of TiO₂ and ZnO, 2.5 eV. Three changes of channel on silica were 0.95 eV off, against 0.57. Six conduction edges by internal photoemission were from 0.4 eV too low to 1.4 eV too high. These figures are from before hydrogen was tethered to the anions in the melt. The channel's gap, which the barrier for electrons subtracts, is unchecked, as are the density, the permittivity and the bonds.", "properties": {}}, "caveats": ["By our own rule, a cell is partly crystallised if its cations' strongest Bragg peak is over half a perfect crystal's. Glassy ones have 0.15 to 0.4 of it, and some lie between.", "The hybrid's gaps of these glasses can miss those of real films by about 2 eV either way. Silica's is 9.9 eV against a measured 8.9 (Afanas'ev and Stesmans, 2000)."], "quench_ps": 13.8, "partly_crystallised": false, "density_g_cm3": 8.592, "optical_permittivity_zz": 4.098, "gap_ev": {"r2scan": 4.516, "hse06": 5.596, "dielectric_dependent_pbe0": 6.298, "dielectric_dependent_pbe0_with_vibrations": 6.177}, "cations": {"Hf": {"anions_around": 6.406, "median_bond_angstrom": 2.099}, "Y": {"anions_around": 6.5, "median_bond_angstrom": 2.32}}, "largest_force_left_ev_angstrom": 0.051, "structure_from_learned_potential": {"lattice_angstrom": [[11.182, 0.0, 0.0], [0.0, 11.182, 0.0], [0.0, 0.0, 11.182]], "sites_fractional": [["O", 0.3422, 0.0012, 0.3233], ["O", 0.1402, 0.1405, 0.8189], ["O", 0.7837, 0.9527, 0.0991], ["O", 0.2059, 0.4917, 0.4339], ["O", 0.7118, 0.7244, 0.642], ["O", 0.2292, 0.491, 0.2041], ["Y", 0.4821, 0.8576, 0.249], ["Y", 0.9262, 0.0913, 0.1279], ["Hf", 0.6977, 0.6647, 0.8328], ["O", 0.3859, 0.1711, 0.7514], ["Hf", 0.8038, 0.2221, 0.8669], ["O", 0.8409, 0.2427, 0.4696], ["O", 0.9023, 0.3125, 0.7335], ["Hf", 0.8639, 0.4951, 0.0095], ["Hf", 0.272, 0.4896, 0.63], ["O", 0.4458, 0.8621, 0.5891], ["Hf", 0.5214, 0.6978, 0.5769], ["O", 0.1057, 0.939, 0.4376], ["O", 0.1577, 0.6993, 0.3009], ["O", 0.6662, 0.4542, 0.2093], ["Hf", 0.685, 0.1005, 0.4428], ["Hf", 0.1671, 0.6017, 0.9486], ["Hf", 0.8015, 0.6376, 0.4973], ["O", 0.3106, 0.9095, 0.8137], ["O", 0.1103, 0.2082, 0.5217], ["O", 0.3383, 0.6667, 0.9833], ["Hf", 0.3482, 0.3677, 0.1299], ["O", 0.2783, 0.035, 0.5959], ["O", 0.2696, 0.4421, 0.9604], ["O", 0.7651, 0.6338, 0.0325], ["Hf", 0.1146, 0.7375, 0.6954], ["O", 0.2192, 0.2447, 0.0668], ["O", 0.3173, 0.3149, 0.5582], ["O", 0.8124, 0.0483, 0.8368], ["Y", 0.9801, 0.0847, 0.4404], ["O", 0.2896, 0.2488, 0.278], ["Hf", 0.221, 0.1941, 0.6645], ["O", 0.7562, 0.825, 0.8636], ["O", 0.5311, 0.6271, 0.7418], ["Hf", 0.2869, 0.9066, 0.4688], ["O", 0.5525, 0.122, 0.5728], ["O", 0.6606, 0.7553, 0.2172], ["O", 0.969, 0.8391, 0.2484], ["Hf", 0.7802, 0.3522, 0.5975], ["Hf", 0.3587, 0.8525, 0.9857], ["Hf", 0.1948, 0.3174, 0.4043], ["Hf", 0.1275, 0.2928, 0.9244], ["O", 0.7716, 0.4602, 0.4236], ["O", 0.4149, 0.4189, 0.7451], ["O", 0.839, 0.0536, 0.3135], ["Hf", 0.6749, 0.9699, 0.953], ["O", 0.2699, 0.6115, 0.7719], ["Hf", 0.3314, 0.6041, 0.3377], ["Hf", 0.1379, 0.9722, 0.8902], ["O", 0.8274, 0.5411, 0.8303], ["O", 0.448, 0.6573, 0.2037], ["O", 0.6741, 0.2757, 0.7393], ["O", 0.0911, 0.095, 0.2436], ["O", 0.7989, 0.2427, 0.1703], ["O", 0.3978, 0.5738, 0.526], ["O", 0.9123, 0.4703, 0.183], ["O", 0.5642, 0.9637, 0.8119], ["Hf", 0.5867, 0.4344, 0.3825], ["Hf", 0.1058, 0.8095, 0.1341], ["O", 0.3914, 0.7678, 0.3974], ["O", 0.1643, 0.7938, 0.9527], ["O", 0.4981, 0.4429, 0.0371], ["O", 0.2746, 0.0204, 0.0117], ["O", 0.5617, 0.6492, 0.9531], ["O", 0.9596, 0.7497, 0.5976], ["Hf", 0.0633, 0.5342, 0.2635], ["Y", 0.8443, 0.899, 0.6974], ["O", 0.6424, 0.2621, 0.3456], ["O", 0.8624, 0.5092, 0.6144], ["O", 0.8129, 0.0265, 0.5536], ["O", 0.7445, 0.3696, 0.9759], ["O", 0.6214, 0.6216, 0.4452], ["O", 0.5989, 0.3866, 0.5565], ["Hf", 0.8436, 0.3467, 0.3042], ["O", 0.0456, 0.9002, 0.751], ["O", 0.1941, 0.7603, 0.5369], ["Hf", 0.2564, 0.0923, 0.1856], ["O", 0.2809, 0.8514, 0.1551], ["Hf", 0.6038, 0.6092, 0.1254], ["O", 0.0604, 0.6351, 0.0961], ["O", 0.0384, 0.9569, 0.0373], ["O", 0.0293, 0.352, 0.3311], ["O", 0.9631, 0.2212, 0.9696], ["O", 0.6281, 0.961, 0.3476], ["Hf", 0.4349, 0.9976, 0.7063], ["Hf", 0.427, 0.5422, 0.8831], ["Hf", 0.5075, 0.2795, 0.6703], ["Hf", 0.6298, 0.2892, 0.1044], ["O", 0.4673, 0.2284, 0.1327], ["Hf", 0.7808, 0.8794, 0.2662], ["O", 0.5192, 0.9022, 0.0489], ["O", 0.0361, 0.6428, 0.8288], ["O", 0.6671, 0.154, 0.9828], ["O", 0.8339, 0.7987, 0.4219], ["O", 0.0317, 0.4498, 0.9337], ["O", 0.4287, 0.4454, 0.3043], ["Hf", 0.0289, 0.7737, 0.4212], ["O", 0.1013, 0.556, 0.6276], ["Hf", 0.9883, 0.4824, 0.7438], ["O", 0.1562, 0.361, 0.7441], ["O", 0.9602, 0.6044, 0.3943]]}, "structure_after_r2scan": {"lattice_angstrom": [[10.873, -0.041, 0.066], [-0.041, 11.203, 0.073], [0.066, 0.073, 11.405]], "sites_fractional": [["O", 0.3505, 0.0019, 0.3224], ["O", 0.1301, 0.1418, 0.813], ["O", 0.7816, 0.9539, 0.098], ["O", 0.1936, 0.4987, 0.4425], ["O", 0.7087, 0.7322, 0.6331], ["O", 0.2337, 0.4734, 0.2206], ["Y", 0.4803, 0.8527, 0.2471], ["Y", 0.9265, 0.0945, 0.1233], ["Hf", 0.6932, 0.6686, 0.8114], ["O", 0.3811, 0.1705, 0.7513], ["Hf", 0.7947, 0.2222, 0.8618], ["O", 0.8458, 0.2391, 0.4743], ["O", 0.9025, 0.3205, 0.7348], ["Hf", 0.8615, 0.4874, 0.0165], ["Hf", 0.2678, 0.491, 0.6399], ["O", 0.4571, 0.8732, 0.5887], ["Hf", 0.5197, 0.7051, 0.5707], ["O", 0.1129, 0.9417, 0.4329], ["O", 0.1677, 0.7003, 0.3025], ["O", 0.6539, 0.4499, 0.2111], ["Hf", 0.6867, 0.0966, 0.4448], ["Hf", 0.1663, 0.6117, 0.947], ["Hf", 0.8025, 0.6356, 0.4918], ["O", 0.29, 0.8975, 0.794], ["O", 0.126, 0.2126, 0.51], ["O", 0.3504, 0.675, 0.9778], ["Hf", 0.3337, 0.3581, 0.1195], ["O", 0.2786, 0.0367, 0.5965], ["O", 0.2645, 0.4475, 0.9641], ["O", 0.7831, 0.6269, 0.0686], ["Hf", 0.121, 0.7479, 0.6949], ["O", 0.2118, 0.2375, 0.0523], ["O", 0.3272, 0.3192, 0.5648], ["O", 0.7972, 0.0497, 0.8248], ["Y", 0.9951, 0.093, 0.4234], ["O", 0.2827, 0.2408, 0.265], ["Hf", 0.2159, 0.196, 0.6604], ["O", 0.7467, 0.8261, 0.8574], ["O", 0.5216, 0.6385, 0.7397], ["Hf", 0.2964, 0.9136, 0.4689], ["O", 0.5549, 0.1167, 0.5823], ["O", 0.6612, 0.7545, 0.2219], ["O", 0.9732, 0.8414, 0.2495], ["Hf", 0.7827, 0.3515, 0.5956], ["Hf", 0.372, 0.8627, 0.9657], ["Hf", 0.2219, 0.3295, 0.3987], ["Hf", 0.1209, 0.2947, 0.9151], ["O", 0.7815, 0.4558, 0.4224], ["O", 0.4187, 0.4192, 0.7528], ["O", 0.8414, 0.0613, 0.3081], ["Hf", 0.6733, 0.9649, 0.9556], ["O", 0.2698, 0.6095, 0.7777], ["Hf", 0.3308, 0.6048, 0.3563], ["Hf", 0.1341, 0.973, 0.8862], ["O", 0.8231, 0.5503, 0.8426], ["O", 0.4478, 0.6415, 0.219], ["O", 0.6721, 0.2773, 0.7353], ["O", 0.0985, 0.0807, 0.2293], ["O", 0.7915, 0.2458, 0.1665], ["O", 0.3904, 0.5817, 0.5384], ["O", 0.9191, 0.4573, 0.1839], ["O", 0.5179, 0.9428, 0.8472], ["Hf", 0.5867, 0.4313, 0.3832], ["Hf", 0.1123, 0.8139, 0.1349], ["O", 0.404, 0.7684, 0.408], ["O", 0.1688, 0.7983, 0.9583], ["O", 0.4918, 0.4338, 0.0406], ["O", 0.2844, 0.0222, 0.9913], ["O", 0.5827, 0.6282, 0.9498], ["O", 0.9631, 0.7552, 0.5943], ["Hf", 0.0645, 0.53, 0.2675], ["Y", 0.8448, 0.9026, 0.6891], ["O", 0.646, 0.2593, 0.3556], ["O", 0.8467, 0.5173, 0.6234], ["O", 0.8205, 0.0227, 0.544], ["O", 0.7344, 0.3688, 0.97], ["O", 0.6201, 0.6153, 0.4463], ["O", 0.6002, 0.3868, 0.5554], ["Hf", 0.8454, 0.3355, 0.3068], ["O", 0.0388, 0.9029, 0.7512], ["O", 0.2004, 0.7658, 0.5361], ["Hf", 0.2699, 0.0835, 0.1735], ["O", 0.2879, 0.8707, 0.1494], ["Hf", 0.6086, 0.6089, 0.1277], ["O", 0.0746, 0.6341, 0.1037], ["O", 0.0362, 0.9566, 0.0335], ["O", 0.0361, 0.3442, 0.334], ["O", 0.9544, 0.2243, 0.9645], ["O", 0.6282, 0.9592, 0.3496], ["Hf", 0.4308, 0.9998, 0.7063], ["Hf", 0.4298, 0.5416, 0.8855], ["Hf", 0.5012, 0.2835, 0.6676], ["Hf", 0.6221, 0.2869, 0.0966], ["O", 0.4562, 0.2149, 0.1254], ["Hf", 0.7821, 0.8806, 0.2674], ["O", 0.5283, 0.8893, 0.0588], ["O", 0.0358, 0.655, 0.8286], ["O", 0.6615, 0.1494, 0.9807], ["O", 0.8339, 0.7986, 0.4196], ["O", 0.0289, 0.4559, 0.9299], ["O", 0.4098, 0.4288, 0.3543], ["Hf", 0.0344, 0.7764, 0.4209], ["O", 0.0983, 0.5655, 0.6347], ["Hf", 0.9791, 0.4945, 0.7486], ["O", 0.1562, 0.3626, 0.7415], ["O", 0.9613, 0.6074, 0.3925]]}, "run_times": ["r²SCAN and HSE06 on the channel in our DFT code, 2 runs (3 to 12 atoms): 22 to 28 s each on 16 vCPUs (AMD EPYC, Intel Xeon).", "melt, quench and vibrations of the glass with PET-MAD, 6 runs (106 atoms): 2,317 to 2,906 s each on 4 vCPUs (AMD EPYC).", "r²SCAN relaxation of the glass in our DFT code, 6 runs (106 atoms): 122 to 735 s each on 16 vCPUs (AMD EPYC, Intel Xeon).", "levels of the glass in our DFT code, once with HSE06 and twice with dielectric-dependent PBE0, 6 runs (106 atoms): 489 to 1,132 s each on 16 vCPUs (AMD EPYC, Intel Xeon).", "melt and quench of the film with PET-MAD, 16 runs (124 atoms): 1,619 to 2,189 s each on 4 vCPUs (AMD EPYC).", "relaxation of the sheet on the film with PET-MAD and D3, 16 runs (160 atoms): 513 to 667 s each on 4 vCPUs (AMD EPYC).", "r²SCAN+rVV10 relaxation of the stack in our DFT code, 16 runs (160 atoms): 81 to 304 s each on 16 vCPUs (AMD EPYC, Intel Xeon)."]}